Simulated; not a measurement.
{"formula": "Hf5Si4", "space_group": "P4_12_12", "property": "surface energy and work function", "of": {"face": "(1 0 0)", "termination": "Si, with half a plane of Hf at 0.34 Å and Hf2Si at 1.39 Å beneath it as cut"}, "method": {"name": "r²SCAN on a slab", "program": "dft", "known_error": "In our r²SCAN tests, work functions were 0.2 eV too low on average and up to 0.7 (37 faces of 16 crystals), and five elements' mean surface energies within 21% of measurement; compounds' are untested."}, "notes": ["The surface stress is rough: in our test on one face of a metal, it went from 0.8 to 1.9 N/m with the mesh and the thickness.", "The cut isn't flat, but goes round some atoms.", "The cut breaks 26.6 Hf–Si (2.60 to 3.06 Å), 24.4 Hf–Hf (3.02 to 3.69 Å) and 2.2 Si–Si (2.49 Å) bonds per nm², for the two new faces together.", "The slab is bare and stoichiometric. A learned potential (PET-OMat) chose its cut and starting positions, from which r²SCAN relaxed it. A reconstruction may have been missed, and no other thickness was tried.", "The values leave out spin–orbit coupling."], "caution": "The crystal's structure or ground state is in some doubt; see the notes after the results.", "values": {"surface_energy_J_per_m2": 2.1, "work_function_eV": 4.13, "tensile_surface_stress_averaged_over_directions_N_per_m": 2.2, "outer_atoms_move_out_from_slab_middle_A": {"Si": 0.03}}, "structure": {"cell": {"a": 7.036, "c": 12.838}, "sites": [["Hf", "4a", 0.1745, 0.1745, 0], ["Hf", "8b", 0.0007, 0.8533, 0.1235], ["Hf", "8b", 0.002, 0.6524, 0.7165], ["Si", "8b", 0.0484, 0.3016, 0.8132], ["Si", "8b", 0.1464, 0.7958, 0.9271]], "relaxed_in": "r²SCAN", "starting_structure": "a calculated one from the Materials Project", "slab": {"atoms": 72, "thickness_A": 14.1, "surface_cell": {"a": 7.04, "b": 12.84, "gamma": 90.0}}}, "ground_state": {"method": "r²SCAN", "program": "dft", "energy_above_hull_meV_per_atom": 6, "magnetic_order": "none"}, "notes_on_the_results": {"notes": ["The remaining notes are on the crystal's structure and ground state.", "Learned potentials relaxed some other structures of this formula and put them higher, and DFT didn't calculate them, so one may still be lower."]}, "run_times": {"this_property": ["The learned potential PET-OMat, first guess at the structure, which DFT may not use (36 atoms): 8 s on 4 vCPUs (Intel Xeon).", "The learned potential PET-OMat, screening and relaxations of candidate slabs, 3 runs (at most 112 atoms): from 48 s (1 face) to 3.4 min (8 faces) on 16 vCPUs, summing to 5.4 min.", "r²SCAN relaxation in a fixed cell, 2 runs (108 atoms, 12 k-points, cell with vacuum, 5 steps): 2.8 to 6.3 min each on 16 vCPUs (AMD EPYC).", "r²SCAN single point, 4 runs: from 95 s (36 atoms, 384 k-points) to 9.8 min (108 atoms, 30 k-points, cell with vacuum) on 16 vCPUs (AMD EPYC), summing to 22 min.", "r²SCAN single point (36 atoms, 400 k-points): 8 s on one H100 GPU.", "r²SCAN relaxation in a fixed cell, 3 runs (cell with vacuum): from 2.6 min (36 atoms, 36 k-points, 5 steps) to 3.6 min (72 atoms, 18 k-points, 5 steps) on 16 vCPUs, summing to 8.9 min.", "r²SCAN single point, 4 runs: from 2.1 min (36 atoms, 64 k-points, cell with vacuum) to 10 min (72 atoms, 32 k-points, cell with vacuum) on 16 vCPUs, summing to 22 min.", "Together these used 18 vCPU-hours and 8 s of an H100.", "These runs were for 5 cuts of its faces together."]}}